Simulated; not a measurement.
{"formula": "RbMn4S8", "space_group": "R-3m", "property": "plasma frequency and Fermi velocity", "method": {"name": "r²SCAN", "program": "The DFT code and BoltzTraP2 26.3.1", "known_error": "In our tests on 28 metals, its plasma frequencies missed the measured ones by 13% in the median and were mostly too high, most of all in the magnets Fe and FeSn, at 1.7 and 2.6 times the measured."}, "notes": ["BoltzTraP2 interpolated the bands from 196 irreducible k-points. The sums over the Fermi surface are at 300 K, without spin–orbit coupling. The plasma frequency is Drude's, unscreened. All electrons are taken to have one mean free path λ, which isn't calculated. Correlations that make electrons heavier are left out.", "These are the figures of the magnetic order that is given, and can change much with that order.", "The remaining notes are on the crystal's structure and ground state.", "Without a U, r²SCAN can turn an insulating sulfide or selenide with moments into a metal, as r²SCAN did GaV₄S₈ in our tests, though most such metals had no gap in HSE06 either.", "r²SCAN can give a metal moments that are too large, or that the real one lacks, and can choose the wrong order."], "caution": "The crystal's structure or ground state is in some doubt; see the notes after the results.", "values": {"plasma_frequency_eV": 1.3, "rms_fermi_velocity_1e5_m_per_s": 2.46, "resistivity_times_mean_free_path_1e-16_ohm_m2": 78.6, "lowest_plasma_frequency_eV": 0.25, "highest_plasma_frequency_eV": 1.58, "resistivity_times_mean_free_path_along_best_axis_1e-16_ohm_m2": 53.2, "resistivity_times_mean_free_path_along_worst_axis_1e-16_ohm_m2": null, "spin_polarisation_of_current_percent": -43}, "structure": {"cell": {"a": 6.79, "c": 24.722}, "sites": [["Rb", "3a", 0, 0, 0], ["Mn", "3b", 0, 0, 0.5], ["Mn", "9d", 0.5, 0, 0.5], ["S", "6c", 0, 0, 0.2194], ["S", "18h", 0.1699, 0.8301, 0.5531]], "relaxed_in": "r²SCAN", "starting_structure": "a calculated one from the Alexandria database"}, "ground_state": {"method": "r²SCAN", "program": "dft", "energy_above_hull_meV_per_atom": 0, "magnetic_order": "ferrimagnetic", "kind_of_order_is_decided_in_this_method": false}, "notes_on_the_results": {"notes": ["The plasma frequency is 1.58 eV in the ab plane and 0.25 along c, with a root mean square of 1.30.", "The resistivity times λ is 53.2 × 10⁻¹⁶ Ω m² in the ab plane and 1700 along c, with a harmonic mean of 78.6. A product of over 999 isn't given as a value, since it is only rough, and the k-mesh's noise can make it far too low.", "The mean plasma frequency is 0.69 eV for the majority spin and 1.10 eV for the minority spin, which add in squares. In these sums the two spins have 0.08 and 0.19 states per eV and atom, with root-mean-square velocities of 2.43 and 2.47 × 10⁵ m/s. With one relaxation time, the current's spin polarisation is 43%, in favour of the minority spin.", "The remaining notes are on the crystal's structure and ground state.", "The magnetic order is undecided, since the lowest states are too close to rank with confidence."]}, "run_times": {"this_property": ["r²SCAN single point with band energies, 5 runs (13 atoms, 338 k-points, spin-polarised): from 18 s (bands at 32 k-points) to 1.9 min (bands at 196 k-points) on 16 vCPUs (Intel Xeon), summing to 5.0 min.", "BoltzTraP2, band interpolation and Boltzmann transport, 3 runs (13 atoms, 7 bands): from 3 s (32 irreducible k-points) to 3 s (196 irreducible k-points) on 4 vCPUs (AMD EPYC), summing to 9 s.", "Together these used 80 vCPU-minutes."]}}